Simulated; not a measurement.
{"formula": "Ti3Se4", "space_group": "P6_3/m", "property": "magnetic moments under pressure", "method": {"name": "r²SCAN, from cells of slightly less and more volume with the shape and atoms relaxed, at 0 K", "program": "dft", "known_error": "In our tests of r²SCAN on three strongly magnetic metals, the net moment's fall with pressure was within 12% of the measured one in two of them, but three times too small in YFe₂, and in 29 crystals whose d ln m/d ln V was 1 or more, another meta-GGA found no magnetic order in half, and typically differed by a factor of two in the rest."}, "notes": ["The remaining notes are on the crystal's structure and ground state.", "Without a U, r²SCAN can turn an insulating sulfide or selenide with moments into a metal, as r²SCAN did GaV₄S₈ in our tests, though most such metals had no gap in HSE06 either."], "caution": "The crystal's structure or ground state is in some doubt; see the notes after the results.", "structure": {"cell": {"a": 9.889, "c": 3.606}, "sites": [["Ti", "6h", 0.4881, 0.1278, 0.25], ["Se", "2c", "1/3", "2/3", 0.25], ["Se", "6h", 0.3506, 0.3018, 0.25]], "relaxed_in": "r²SCAN", "starting_structure": "a calculated one from the Materials Project"}, "values": {"log_moment_slope_with_log_volume": 3.57, "hydrostatic_bulk_modulus_GPa": 58.0}, "ground_state": {"method": "r²SCAN", "program": "dft", "energy_above_hull_meV_per_atom": 0, "magnetic_order": "ferrimagnetic", "kind_of_order_is_decided_in_this_method": false}, "notes_on_the_results": {"notes": ["With 2% less and more volume (steps of 0.02 in ln V), and the shape and atoms relaxed, in the same magnetic order, the pressure changes by +1.21 and −1.11 GPa, which is a bulk modulus of 58.0 GPa. Each 1% of volume changes a by 0.37% and c by 0.25%.", "The integral of the spin density's size, which is 0.25 μB per atom, changes by −7.61% when squeezed and by +6.67% when stretched, so d ln m/d ln V is 3.57. The net moment changes by −0.018 and +0.015 μB per formula unit.", "The remaining notes are on the crystal's structure and ground state.", "Only some starts reach its moments, and DFT often gives such a metal moments that the real one lacks, so this one's may not be real.", "In its magnetic order, a distortion strains the crystal by up to 0.3% and shifts atoms by up to 0.02 Å, which is averaged out in the structure that is given."]}, "run_times": {"this_property": ["r²SCAN relaxation in a fixed cell, 7 runs (14 atoms, 270 k-points, spin-polarised): from 2.3 min (2 steps) to 7.0 min (5 steps) on 16 vCPUs, summing to 30 min."]}}